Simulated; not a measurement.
{"formula": "Sc4MnRh5", "space_group": "P4/mmm", "property": "electric field gradients and quadrupole couplings", "method": {"name": "r²SCAN", "program": "dft", "known_error": "In our tests on 74 crystals, none a known magnet or with a U, 83 quadrupole couplings lay typically 10% from the measured ones, but small ones can be far off, and in four salts with nearly degenerate d orbitals Fe's Mössbauer splittings were mostly 1.6 to 3 times too large."}, "notes": ["The gradients are for atoms at rest. Vzz is the tensor's principal value of largest size. A coupling is the size of eQVzz/h, for the isotope's tabulated quadrupole moment Q (Stone, IAEA, INDC(NDS)-0833, 2021). A site's number counts its element's sites in the structure's order.", "The gradients are those of the magnetic state, whose order, uneven filling of the orbitals or slight distortion can give a site a gradient or an asymmetry that the structure's symmetry forbids. Where it makes a site's atoms differ, the largest is given. An NQR line leaves out the hyperfine field of that order, which would split it.", "The remaining notes are on the crystal's structure and ground state.", "r²SCAN can give a metal moments that are too large, or that the real one lacks, and can choose the wrong order."], "caution": "Some of these results are doubtful; see the notes after them.", "values": {"sites": {"Sc1": {"Vzz_1e21_V_per_m2": -0.13, "asymmetry": 0.0, "Vzz_axis": "along c (towards a neighbouring Mn)", "isotope": "45Sc", "quadrupole_coupling_size_MHz": 0.709, "highest_NQR_line_MHz": 0.152}, "Sc2": {"Vzz_1e21_V_per_m2": -0.15, "asymmetry": 0.0, "Vzz_axis": "along c", "isotope": "45Sc", "quadrupole_coupling_size_MHz": 0.823, "highest_NQR_line_MHz": 0.176}, "Mn": {"Vzz_1e21_V_per_m2": 0.31, "asymmetry": 0.0, "isotope": "55Mn", "quadrupole_coupling_size_MHz": 2.49, "highest_NQR_line_MHz": 0.748}, "Rh1": {"Vzz_1e21_V_per_m2": 0.38, "asymmetry": 0.0}, "Rh2": {"Vzz_1e21_V_per_m2": 0.28, "asymmetry": 0.0}, "Rh3": {"Vzz_1e21_V_per_m2": 0.28, "asymmetry": 0.0}}}, "structure": {"cell": {"a": 3.189, "c": 15.769}, "sites": [["Sc", "2g", 0, 0, 0.1915], ["Sc", "2g", 0, 0, 0.3972], ["Mn", "1a", 0, 0, 0], ["Rh", "1d", 0.5, 0.5, 0.5], ["Rh", "2h", 0.5, 0.5, 0.0944], ["Rh", "2h", 0.5, 0.5, 0.2964]], "relaxed_in": "r²SCAN", "starting_structure": "a calculated one from the Alexandria database"}, "ground_state": {"method": "r²SCAN", "program": "dft", "energy_above_hull_meV_per_atom": 20, "magnetic_order": "ferromagnetic"}, "notes_on_the_results": {"notes": ["At Sc2, a coarser mesh of k-points changes the gradient by 7%.", "At Mn, Rh1, Rh2 and Rh3, a coarser mesh of k-points may change the gradient by up to a quarter, or by 0.04 × 10²¹ V/m² where it is small."]}, "run_times": {"this_property": ["r²SCAN single point with electric field gradients, 2 runs (10 atoms, spin-polarised): 28 s (1,176 k-points) and 53 s (2,592 k-points) on 16 vCPUs (AMD EPYC)."]}}